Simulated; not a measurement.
{"formula": "K2Cu2(SO4)3", "space_group": "P2_12_12_1", "property": "magnetic ground state among collinear orders", "method": {"name": "r²SCAN", "program": "dft", "known_error": "On insulators without a U in our tests, it told rightly whether a magnet has a net moment or is an antiferromagnet in 124 of 135, missed measured ordered moments by 0.4 μB on average, and gave an order to 9 of 22 that really have none. Its competing phases and elements may have used any of our builds. Put on one zero, their energies agreed within 0.13 meV per atom in nine of ten, but about one magnetic run in fifty ended in another state."}, "notes": ["The moments are spins alone, and a site's is that within a sphere whose radius is about 0.4 of its atom's shortest bond.", "A label such as Cu1 counts that element's sites, in the structure's order."], "caution": "Some of these results are doubtful; see the notes after them.", "structure": {"cell": {"a": 4.802, "b": 11.906, "c": 18.827}, "sites": [["K", "4a", 0.1801, 0.1289, 0.4088], ["K", "4a", 0.1942, 0.1689, 0.8162], ["Cu", "4a", 0.2431, 0.1138, 0.0529], ["Cu", "4a", 0.2438, 0.485, 0.3425], ["S", "4a", 0.2089, 0.3792, 0.0471], ["S", "4a", 0.2339, 0.1401, 0.5995], ["S", "4a", 0.2454, 0.1176, 0.2184], ["O", "4a", 0.0342, 0.3599, 0.3788], ["O", "4a", 0.0474, 0.3915, 0.802], ["O", "4a", 0.0642, 0.1144, 0.6643], ["O", "4a", 0.0815, 0.0861, 0.1504], ["O", "4a", 0.1052, 0.8759, 0.4564], ["O", "4a", 0.1657, 0.0377, 0.2729], ["O", "4a", 0.1687, 0.2495, 0.5703], ["O", "4a", 0.1913, 0.7299, 0.5776], ["O", "4a", 0.1829, 0.051, 0.5455], ["O", "4a", 0.1903, 0.6067, 0.4737], ["O", "4a", 0.1886, 0.2334, 0.2365], ["O", "4a", 0.2023, 0.5318, 0.5951]], "relaxed_in": "r²SCAN", "starting_structure": "a measured one from the Crystallography Open Database"}, "values": {"magnetic_order": "ferrimagnetic", "kind_of_order_is_decided_in_this_method": true, "net_moment_μB_per_formula_unit": 0.0, "site_moments_μB": {"Cu1": 0.7, "Cu2": -0.68, "O1": -0.06, "O2": -0.05, "O3": -0.06, "O5": 0.06, "O8": 0.05, "O9": 0.04}, "list_of_orders": [{"order": "the ground state's order (spins opposed in all of the Cu1–Cu2 pairs at 3.41 Å, all at 3.51 Å, none of the Cu1–Cu1 pairs at 4.50 Å and all of the Cu1–Cu2 pairs at 7.03 Å)", "energy_meV_per_magnetic_atom": -9.3}, {"order": "spins opposed in all of the Cu1–Cu2 pairs at 3.41 Å, all at 3.51 Å, none of the Cu1–Cu1 pairs at 4.50 Å and none of the Cu1–Cu2 pairs at 7.03 Å", "energy_meV_per_magnetic_atom": -9.3}, {"order": "spins opposed in all of the Cu1–Cu2 pairs at 3.41 Å, all at 3.51 Å, half of the Cu1–Cu1 pairs at 4.50 Å and half of the Cu1–Cu2 pairs at 7.03 Å", "energy_meV_per_magnetic_atom": -9.1}, {"order": "parallel spins", "energy_meV_per_magnetic_atom": 0}]}, "ground_state": {"method": "r²SCAN", "program": "dft", "energy_above_hull_meV_per_atom": 0}, "notes_on_the_results": {"notes": ["By their coarse meshes of k-points, the list's energies can be several meV off.", "Its opposed Cu moments are equal, as in an antiferromagnet, and it counts as ferrimagnetic only because no symmetry relates their sites. Spins are opposed in all of the Cu1–Cu2 pairs at 3.42 Å and in all at 3.51 Å.", "This is the lowest state found from 39 collinear starts. The list's distances and energies, per Cu, are from rougher runs with fewer k-points, on the structure relaxed from parallel spins. With the two compared states relaxed and with the full k-points, this state lies 9.8 meV per Cu below parallel spins. The list leaves out further states, from −8.9 up.", "Without a U, the gap in r²SCAN of a compound with moments on an open d shell can be several times too narrow."]}}